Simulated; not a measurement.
{"material": "amorphous Sn₃₈Zn₃₄Ga₂₈ oxide", "family": "amorphous oxide semiconductors", "design": {"base": "Sn", "second": "Ga", "second_percent": 28, "third": "Zn", "third_percent": 34, "fourth": null, "fourth_percent": 0}, "nominal_atomic_percent": {"Ga": 11.11, "O": 60.32, "Sn": 15.08, "Zn": 13.49}, "method": "One cell of this glass, which learned potentials quenched from the melt and DFT then relaxed. One cell's values scatter about the glass's. Springs kept the hot anions from pairing. So fast a quench leaves more disorder than a real glass has, and the composition may really crystallise or unmix. VASP then calculated the cells in r²SCAN+rVV10 at one k-point, without spin. A cell counts as relaxed if no force is over 0.15 eV/Å. A learned potential proposes how the ions follow a strain or a field, and directions in which it slides are pinned. That can leave one cell's modulus a fifth too high. The moduli are Voigt's averages, an upper bound. Neighbours are counted within 1.32 times the cation's usual distance to its three nearest anions, and their means are over the cations. The mean bond length averages each kind of bond's median. The formation energy is from the elements' crystals and molecules, whose runs had their own cutoff and k-meshes, with no correction. The electrons' responses are plain r²SCAN's. The spectrum is of independent electrons on a finer mesh, with the empty bands raised by HSE06's shift. Tauc's line is fitted where α is 30,000 to 200,000 per cm, and no gap is given where it ends well below the cells' lowest transitions. The index is at 633 nm, from ε∞ in a finite field, with that spectrum's dispersion.", "check_against_measurements": {"summary": "Against measurements on dense films and bulk glasses of oxides and oxynitrides, this method's mean error, and its root-mean-square error in a change, were: density 1% low and 5% (45 cases); Young's modulus 18% low and 21% (29 cases); index 1% high and 3% (34 cases); dielectric constant κ 3% low and 37% (76 cases); Tauc gap 13% low and 23% (31 cases, and 1 with no value). Over amorphous materials of all sorts, they were 1% high and 2% for 50 bond lengths, and 1% high and 13% for 53 coordination numbers. No formation energy or thermal conductivity was compared.", "properties": {"density": {"bar": "met", "least_change_taken_as_resolved": "12%"}, "Young's modulus": {"bar": "missed, with an error in a change of 21% (23% among films), against a bar of 11% and 64% for predicting no change", "least_change_taken_as_resolved": "26%"}, "refractive index": {"bar": "missed, with an error in a change of 4.1% among films, against a bar of 3.5% and 19% for predicting no change", "least_change_taken_as_resolved": "7%"}, "dielectric constant κ": {"bar": "missed, with an error in a change of 37% (45% among films), against a bar of 15% and 90% for predicting no change", "least_change_taken_as_resolved": "57%"}, "mean bond length": {"bar": "missed, with an error in a change of 2.7% among films, against a bar of 2% and 22% for predicting no change", "least_change_taken_as_resolved": "4%"}, "mean coordination number": {"bar": "missed, with an error in a change of 13% (15% among films), against a bar of 10% and 69% for predicting no change", "least_change_taken_as_resolved": "17%"}}}, "atoms_in_the_cell": {"Ga": 10, "O": 59, "Sn": 15, "Zn": 14}, "density_g_per_cm3": 6.027, "youngs_modulus_gpa": 113.111, "mean_coordination": 5.026, "mean_bond_length_angstrom": 2.0, "formation_energy_ev_per_atom": -1.766, "bulk_modulus_gpa": 107.285, "shear_modulus_gpa": 42.706, "failures": [], "structure_from_the_learned_potential": {"cubic_cell_side_angstrom": 10.622, "positions_angstrom": {"Ga": [[2.784, 9.047, 2.543], [5.198, 6.487, 5.672], [3.501, 5.547, 1.486], [8.097, 2.151, 1.94], [7.997, 9.705, 8.134], [10.437, 9.255, 9.695], [0.968, 3.126, 8.768], [2.397, 5.708, 4.152], [3.648, 3.427, 9.893], [2.338, 8.237, 6.116]], "O": [[1.705, 1.595, 2.241], [3.186, 5.193, 10.337], [7.409, 5.01, 8.507], [4.551, 5.554, 7.242], [9.724, 3.1, 8.889], [2.89, 3.225, 8.159], [4.154, 1.899, 0.287], [1.751, 2.681, 10.438], [9.483, 4.528, 5.802], [6.125, 7.809, 4.759], [5.638, 9.762, 9.927], [2.002, 7.612, 4.341], [3.75, 10.209, 3.636], [4.782, 10.445, 6.605], [2.05, 1.845, 5.414], [7.37, 2.729, 6.686], [4.669, 2.519, 3.512], [0.965, 9.318, 2.475], [8.64, 8.61, 3.189], [3.4, 9.822, 0.964], [6.112, 8.719, 1.843], [6.353, 4.882, 5.501], [1.151, 1.45, 7.917], [3.441, 0.238, 8.78], [5.154, 4.841, 1.782], [1.452, 7.205, 7.292], [4.125, 8.023, 6.422], [0.942, 4.946, 8.245], [3.476, 7.383, 1.792], [6.002, 6.756, 10.333], [6.808, 0.903, 1.267], [9.09, 0.804, 2.94], [7.461, 2.991, 3.514], [0.72, 7.763, 10.162], [9.814, 1.832, 6.036], [7.404, 3.467, 0.646], [8.652, 6.085, 0.049], [9.737, 2.468, 1.058], [9.24, 7.204, 7.976], [4.836, 2.408, 6.61], [2.077, 10.007, 6.444], [8.512, 9.02, 9.966], [10.248, 9.785, 4.983], [10.418, 3.712, 3.491], [0.612, 0.033, 0.013], [0.245, 4.767, 0.461], [5.441, 3.433, 9.288], [7.897, 10.353, 6.289], [3.638, 7.947, 9.344], [6.418, 0.331, 4.352], [6.68, 8.354, 7.907], [7.156, 0.797, 8.475], [4.217, 5.635, 4.272], [7.496, 5.635, 3.141], [2.226, 4.745, 2.559], [9.881, 6.937, 5.157], [9.879, 10.044, 8.067], [1.57, 4.943, 5.586], [10.451, 6.509, 2.651]], "Sn": [[6.321, 1.046, 6.363], [8.321, 10.207, 4.312], [4.718, 9.128, 8.166], [10.607, 8.185, 3.756], [0.859, 3.366, 1.736], [9.298, 5.381, 3.911], [2.532, 0.707, 10.609], [9.053, 4.116, 10.431], [5.787, 4.24, 3.607], [5.958, 4.105, 7.41], [10.425, 6.035, 6.926], [3.099, 1.379, 7.122], [0.296, 0.249, 6.531], [7.637, 6.923, 9.124], [4.755, 8.263, 0.42]], "Zn": [[6.951, 7.477, 3.031], [2.088, 6.714, 9.25], [5.452, 0.958, 2.688], [7.302, 9.711, 0.684], [5.876, 1.319, 10.076], [8.489, 2.929, 5.105], [0.619, 3.206, 5.277], [0.085, 0.408, 1.919], [2.991, 1.528, 3.747], [10.411, 6.658, 0.735], [8.704, 1.941, 7.889], [6.101, 4.804, 0.061], [2.737, 4.961, 7.173], [4.993, 9.322, 4.815]]}}, "structure_relaxed_by_dft": {"cubic_cell_side_angstrom": 10.612, "positions_angstrom": {"Ga": [[2.77, 9.025, 2.561], [5.213, 6.489, 5.673], [3.503, 5.536, 1.475], [8.073, 2.141, 1.937], [7.994, 9.682, 8.117], [10.432, 9.238, 9.686], [0.97, 3.128, 8.756], [2.395, 5.713, 4.132], [3.642, 3.415, 9.885], [2.341, 8.239, 6.105]], "O": [[1.704, 1.583, 2.235], [3.19, 5.192, 10.309], [7.389, 5.007, 8.522], [4.559, 5.548, 7.248], [9.713, 3.115, 8.878], [2.892, 3.218, 8.14], [4.154, 1.892, 0.309], [1.754, 2.682, 10.429], [9.476, 4.522, 5.807], [6.144, 7.817, 4.756], [5.631, 9.752, 9.916], [2.013, 7.626, 4.318], [3.761, 10.217, 3.622], [4.78, 10.433, 6.61], [2.056, 1.872, 5.412], [7.37, 2.724, 6.674], [4.666, 2.507, 3.489], [0.949, 9.31, 2.471], [8.63, 8.595, 3.168], [3.391, 9.81, 0.977], [6.094, 8.727, 1.853], [6.36, 4.878, 5.494], [1.144, 1.445, 7.908], [3.424, 0.235, 8.774], [5.155, 4.822, 1.774], [1.428, 7.235, 7.288], [4.128, 8.009, 6.418], [0.954, 4.961, 8.242], [3.473, 7.371, 1.807], [5.984, 6.755, 10.337], [6.792, 0.893, 1.262], [9.071, 0.806, 2.952], [7.452, 2.996, 3.507], [0.733, 7.748, 10.166], [9.809, 1.831, 6.032], [7.389, 3.438, 0.617], [8.644, 6.086, 0.067], [9.728, 2.466, 1.064], [9.221, 7.197, 7.979], [4.831, 2.404, 6.595], [2.087, 10.019, 6.414], [8.506, 8.996, 9.958], [10.229, 9.775, 4.979], [10.411, 3.714, 3.488], [0.61, 0.032, 0.014], [0.249, 4.767, 0.464], [5.441, 3.393, 9.262], [7.89, 10.332, 6.279], [3.624, 7.938, 9.338], [6.403, 0.338, 4.349], [6.666, 8.327, 7.899], [7.148, 0.792, 8.461], [4.221, 5.629, 4.275], [7.487, 5.622, 3.127], [2.231, 4.724, 2.552], [9.86, 6.939, 5.162], [9.881, 10.019, 8.05], [1.567, 4.967, 5.583], [10.451, 6.492, 2.667]], "Sn": [[6.319, 1.043, 6.358], [8.296, 10.182, 4.302], [4.717, 9.114, 8.165], [10.591, 8.179, 3.757], [0.862, 3.357, 1.734], [9.28, 5.377, 3.92], [2.531, 0.704, 10.606], [9.046, 4.12, 10.428], [5.773, 4.225, 3.602], [5.961, 4.092, 7.395], [10.414, 6.041, 6.926], [3.098, 1.374, 7.112], [0.294, 0.247, 6.52], [7.623, 6.921, 9.135], [4.74, 8.264, 0.427]], "Zn": [[6.937, 7.46, 3.008], [2.081, 6.693, 9.231], [5.393, 0.891, 2.661], [7.292, 9.706, 0.673], [5.9, 1.376, 10.07], [8.492, 2.908, 5.085], [0.618, 3.219, 5.275], [0.066, 0.406, 1.919], [2.981, 1.554, 3.745], [10.406, 6.659, 0.754], [8.711, 1.939, 7.877], [6.094, 4.795, 0.048], [2.751, 4.946, 7.151], [4.994, 9.323, 4.808]]}}, "run_times": ["melt and quench on the learned potential PET-MAD-S 1.6 (with VASP's single points, to correct its pressure), 6 runs (96 to 103 atoms): 2,123 to 4,684 s each on 16 vCPUs (AMD EPYC, Intel Xeon).", "r²SCAN+rVV10 relaxation in VASP, 6 runs (96 to 103 atoms): 1,017 to 2,781 s each on 16 vCPUs (AMD EPYC, Intel Xeon).", "r²SCAN response to a field in VASP, 4 runs (96 to 103 atoms): 2,172 to 4,005 s each on 16 vCPUs (AMD EPYC).", "r²SCAN+rVV10 force constants in VASP, 4 runs (96 to 103 atoms): 1,193 to 2,295 s each on 16 vCPUs (AMD EPYC, Intel Xeon).", "r²SCAN+rVV10 elastic constants in VASP, 6 runs (96 to 103 atoms): 2,388 to 3,957 s each on 16 vCPUs (AMD EPYC, Intel Xeon).", "HSE06 levels in VASP, 4 runs (96 to 103 atoms): 274 to 422 s each on 16 vCPUs (AMD EPYC, Intel Xeon).", "r²SCAN optical spectrum in VASP, 4 runs (96 to 103 atoms): 1,122 to 2,092 s each on 16 vCPUs (AMD EPYC, Intel Xeon)."]}